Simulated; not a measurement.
{"formula": "CuZrNS", "space_group": "R-3m", "property": "band gap", "method": {"name": "HSE06, without phonons or spin–orbit coupling, but for the values that name the coupling", "program": "dft", "known_error": "In our tests on nine compounds of Cu with an early transition metal, HSE06 was usually too wide, by 0.3 eV on average, and in two such oxides of Ag it was within 0.25."}, "notes": ["HSE06's band edges were sought on its k-mesh, at points where the ground state's bands lie at or near their edges, and where its own levels pointed to a narrower gap. So a place that symmetry doesn't fix is usually taken from those bands, and is only rough.", "Coordinates of k are in the reciprocal axes of the conventional cell."], "values": {"band_gap_eV": 1.44, "gap_type": "indirect", "valence_top_at": "zone-boundary point k = (0, 0, 1.5)", "conduction_bottom_at": "near k = (0.32, 0.33, 0.07)", "least_direct_gap_eV": 2.46, "least_direct_gap_at": "near k = (0.33, 0.33, 0.06)", "band_gap_with_spin_orbit_eV": 1.43}, "structure": {"cell": {"a": 3.666, "c": 29.365}, "sites": [["Cu", "6c", 0, 0, 0.1913], ["Zr", "6c", 0, 0, 0.3773], ["N", "6c", 0, 0, 0.304], ["S", "6c", 0, 0, 0.1091]], "relaxed_in": "r²SCAN", "starting_structure": "a calculated one from the Alexandria database"}, "ground_state": {"method": "r²SCAN", "program": "dft", "energy_above_hull_meV_per_atom": 43, "band_gap_eV": 0.77, "magnetic_order": "none"}, "notes_on_the_results": {"notes": ["The gap with spin–orbit coupling is HSE06's, less the 0.01 eV that the coupling takes from the gap in r²SCAN on this structure."]}, "run_times": {"this_property": ["HSE06 single point with band energies (8 atoms, 169 k-points, bands at 3 k-points): 22 s on 16 vCPUs (AMD EPYC).", "r²SCAN+SOC single point with band energies (8 atoms, 169 k-points, with a search for the band edges over many further k-points): 11 s on 16 vCPUs (AMD EPYC).", "Together these used 8.8 vCPU-minutes.", "Of these, the runs added for a study of the band edges with spin–orbit coupling (methods run: r²SCAN+SOC) used 2.9 vCPU-minutes.", "A calculation may also rest on runs that weren't added for it."]}}